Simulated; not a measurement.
{"formula": "Tl2MoF5", "space_group": "C2/c", "property": "relaxed structure and formation energy", "method": {"name": "r²SCAN+U (U = 2.7 eV on Mo)", "program": "our DFT code", "known_error": "On oxides and halides with a U in our tests, it missed measured formation enthalpies by 0.03 eV per atom and volumes by 1% on average. Its competing phases and elements may have used any of our builds. Put on one zero, their energies agreed within 0.13 meV per atom in nine of ten, but about one magnetic run in fifty ended in another state."}, "notes": ["The values with spin–orbit coupling rest on a further run, with no atom moved and the spins started along c. All the others leave it out. In our tests on six compounds, our DFT code and VASP differed by 0.01 eV per atom on average in the coupling's effect on the formation energy.", "The hull is built from a list of measured and predicted phases of these elements, in the same method. Most of those were relaxed by a learned potential and then loosely by DFT, which in a few left the potential's cell as it was.", "The energies of the metals with a U, and of O₂, F₂ and Cl₂, each have a shift that is fitted to measured formation enthalpies.", "In our tests on fluorides of Cr and Co, the method favoured the metal's higher valence by about 0.2 eV per metal atom, which bears on the energy above the hull.", "A label such as F1 counts that element's sites, in the structure's order.", "The formation energy is relative to hcp Tl, Mo's fitted energy and F₂'s fitted energy.", "Our list of phases has no other structure of this formula, so none was compared.", "The gap in r²SCAN+U may be too narrow, but a U on Mo or W can also open a gap in a crystal that is really a metal.", "r²SCAN+U can choose the wrong magnetic order, or give one to a crystal that really has none."], "structure": {"cell": {"a": 13.718, "b": 6.292, "c": 7.952, "beta": 122.54}, "sites": [["Tl", "8f", 0.1633, 0.4958, 0.4853], ["Mo", "4a", 0, 0, 0], ["F", "4e", 0, 0.8892, 0.25], ["F", "8f", 0.0501, 0.2975, 0.1229], ["F", "8f", 0.1669, 0.1078, 0.6249]], "relaxed_in": "r²SCAN+U (U = 2.7 eV on Mo)", "before_relaxation": {"source": "a calculated one from the Alexandria database", "space_group": "C2/c", "cell": {"a": 14.062, "b": 6.523, "c": 8.111, "beta": 122.57}, "sites": [["Tl", "8f", 0.1614, 0.485, 0.4918], ["Mo", "4a", 0, 0, 0], ["F", "4e", 0, 0.8924, 0.25], ["F", "8f", 0.0508, 0.2942, 0.1197], ["F", "8f", 0.167, 0.1024, 0.6277]]}}, "values": {"formation_energy_eV_per_atom": -2.404, "energy_above_hull_meV_per_atom": 0, "band_gap_eV": 2.98, "gap_is_direct": false, "least_direct_gap_eV": 3.06, "density_g_per_cm3": 6.88, "volume_Å3_per_atom": 18.08, "magnetic_order": "antiferromagnetic", "kind_of_order_is_decided_in_this_method": true, "net_moment_μB_per_formula_unit": 0.0, "formation_energy_with_spin_orbit_eV_per_atom": -2.355, "band_gap_with_spin_orbit_eV": 2.82, "dimensions_of_bonding": 3, "is_polar": false, "nearest_neighbours_Å": {"Mo–F": 2.05, "Tl–F": 2.67}, "neighbours": {"Tl": "7 F at 2.67 to 3.18 Å [2 more F at 3.82 to 3.92 Å]", "Mo": "6 F (2 at 2.05, 2 at 2.06 and 2 at 2.11 Å) [MoF₆ octahedron, angles 86 to 94°]", "F1": "2 Mo at 2.11 Å (141° apart) and 2 Tl at 3.18 Å", "F2": "1 Mo at 2.05 Å and 3 Tl (1 at 2.67, 1 at 2.73 and 1 at 2.86 Å)", "F3": "1 Mo at 2.06 Å and 3 Tl (1 at 2.67, 1 at 2.79 and 1 at 2.97 Å)"}, "shortest_distances_of_other_pairs_Å": {"Tl–Tl": 3.83, "Tl–Mo": 3.88, "Mo–Mo": 3.98}, "lowest_mixture_of_other_formulas": [{"formula": "TlMoF4", "space_group": "Immm", "share_of_atoms": 0.75, "formation_energy_eV_per_atom": -2.516, "structure_is_from": "our own calculations"}, {"formula": "TlF", "space_group": "Pbcm", "share_of_atoms": 0.25, "formation_energy_eV_per_atom": -1.893, "structure_is_from": "the Materials Project"}], "energy_above_that_mixture_meV_per_atom": -43}, "notes_on_the_results": {"notes": ["DFT reaches this structure both by itself and after a learned potential has taken the relaxation's first steps. No distortion of lower symmetry was looked for, except any that an order of spins or orbitals brings, so the crystal may be unstable against one.", "Through its 7 F, Tl shares a face with 1 Tl, edges with 4 Tl and 2 Mo, and corners with 2 Tl and 4 Mo. Through its 6 F, Mo shares edges with 4 Tl, and corners with 8 Tl and 2 Mo (Mo–F–Mo 141°).", "Occupations of the d shells' natural orbitals, out of 1 for each spin, with U = 2.7 eV on Mo: Mo, majority 0.99 × 2, 0.98, 0.24, 0.21 and minority 0.21, 0.19, 0.09 × 2, 0.08.", "The band gap is indirect, from a point near k = (0.43, 0.29, −0.04) to a point near k = (1, 0.33, 0). The least direct gap lies at a point near k = (0, 0.62, 0.02). Here k is in the reciprocal axes of the conventional cell."]}, "run_times": {"relaxation_and_ground_state": ["The learned potential PET-MAD, first guess at the structure, which DFT may not use (16 atoms): 10 s on 4 vCPUs (AMD EPYC).", "Our DFT code, r²SCAN+U single point, 9 runs: from 15 s (16 atoms, 36 k-points, spin-polarised, light settings) to 34 s (16 atoms, 50 k-points, spin-polarised, light settings) on 4 vCPUs, summing to 3.1 min.", "Our DFT code, r²SCAN+U single point, 5 runs (spin-polarised, light settings): from 5 s (32 atoms, 18 k-points) to 28 s (32 atoms, 16 k-points) on 16 vCPUs, summing to 58 s.", "Our DFT code, r²SCAN+U relaxation, 2 runs (16 atoms, spin-polarised): 25 s (24 k-points, 5 steps) and 48 s (36 k-points, 9 steps) on 4 vCPUs (AMD EPYC).", "Our DFT code, r²SCAN+U relaxation, 2 runs (16 atoms, 144 k-points, spin-polarised): 4 s (2 steps) and 5 s (5 steps) on one H100 GPU.", "Our DFT code, r²SCAN+U single point with band energies (16 atoms, 144 k-points, bands at 133 k-points, spin-polarised): 4 s on one H100 GPU.", "Our DFT code, r²SCAN+U single point with band energies (16 atoms, 144 k-points, bands at 105 k-points, spin-polarised): 20 s on 16 vCPUs (AMD EPYC).", "Our DFT code, r²SCAN+U single point with band energies, 2 runs (16 atoms, spin-polarised): 39 s (24 k-points, bands at 20 k-points) and 52 s (144 k-points, bands at 30 k-points) on 4 vCPUs.", "Our DFT code, r²SCAN+U+SOC single point with band energies, 2 runs (16 atoms, 24 k-points): 16 s (with a search for the band edges over many further k-points) and 24 s (bands at 20 k-points) on 16 vCPUs.", "Together these used 56 vCPU-minutes and 12 s of an H100."]}}